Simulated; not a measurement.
{"formula": "K2CuCl2F2", "space_group": "Cmce", "property": "electric field gradients and quadrupole couplings", "method": {"name": "r²SCAN+U (U = 3 eV on Cu)", "program": "dft", "known_error": "In our tests on 74 crystals, none a known magnet or with a U, 83 quadrupole couplings lay typically 10% from the measured ones, but small ones can be far off, and in four salts with nearly degenerate d orbitals Fe's Mössbauer splittings were mostly 1.6 to 3 times too large."}, "notes": ["The gradients are for atoms at rest. Vzz is the tensor's principal value of largest size. A coupling is the size of eQVzz/h, for the isotope's tabulated quadrupole moment Q (Stone, IAEA, INDC(NDS)-0833, 2021).", "The gradients are those of the magnetic state, whose order, uneven filling of the orbitals or slight distortion can give a site a gradient or an asymmetry that the structure's symmetry forbids. Where it makes a site's atoms differ, the largest is given. An NQR line leaves out the hyperfine field of that order, which would split it.", "The remaining notes are on the crystal's structure and ground state.", "In our tests on five chlorides and bromides, the gap in r²SCAN with a U was up to 1.5 eV too narrow. We have tested no fluoride, whose gap may be several eV too narrow.", "r²SCAN+U can choose the wrong magnetic order, or give one to a crystal that really has none."], "caution": "The crystal's structure or ground state is in some doubt; see the notes after the results.", "values": {"sites": {"K": {"Vzz_1e21_V_per_m2": 1.23, "asymmetry": 0.0, "isotope": "39K", "quadrupole_coupling_size_MHz": 1.79, "highest_NQR_line_MHz": 0.897}, "Cu": {"Vzz_1e21_V_per_m2": -15.5, "asymmetry": 0.67, "Vzz_axis": "at 90° to its shortest bond (to F)", "isotope": "63Cu", "quadrupole_coupling_size_MHz": 82.5, "highest_NQR_line_MHz": 44.2}, "Cl": {"Vzz_1e21_V_per_m2": 10.5, "asymmetry": 0.15, "isotope": "35Cl", "quadrupole_coupling_size_MHz": 20.7, "highest_NQR_line_MHz": 10.4}, "F": {"Vzz_1e21_V_per_m2": 10.7, "asymmetry": 0.28}}}, "structure": {"cell": {"a": 14.712, "b": 6.18, "c": 6.18}, "sites": [["K", "8d", 0.3779, 0, 0], ["Cu", "4a", 0, 0, 0], ["Cl", "8d", 0.1581, 0, 0], ["F", "8f", 0, 0.2174, 0.2174]], "relaxed_in": "r²SCAN+U (U = 3 eV on Cu)", "starting_structure": "a calculated one from the Materials Project"}, "ground_state": {"method": "r²SCAN+U", "program": "dft", "energy_above_hull_meV_per_atom": 0, "magnetic_order": "ferromagnetic", "kind_of_order_is_decided_in_this_method": false}, "notes_on_the_results": {"notes": ["By Löwdin's projections, Cu's d orbitals hold 9.26 electrons, and dxy + dx²−y² − (dxz + dyz)/2 − dz² is −0.63, with z along the axis of Vzz. These counts move charge from anions to cations, so they compare only between sites with like neighbours, and to about 0.03 electron. A positive imbalance makes Vzz more positive, but uneven p orbitals, which aren't counted, often outweigh it.", "The remaining notes are on the crystal's structure and ground state.", "The magnetic order is undecided, since the lowest states are too close to rank with confidence.", "The electrons with a U may settle in several states, and this is the lowest that a search found in this cell."]}, "run_times": {"this_property": ["r²SCAN+U single point with electric field gradients (14 atoms, 144 k-points, spin-polarised): 30 s on 16 vCPUs (Intel Xeon).", "r²SCAN+U single point (14 atoms, 144 k-points, spin-polarised): 36 s on 16 vCPUs (Intel Xeon).", "Together these used 18 vCPU-minutes."]}}